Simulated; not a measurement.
{"formula": "NiSe", "space_group": "R-3m", "property": "one free layer's structure and bands, and the energy to peel it off the crystal", "method": {"name": "r²SCAN+rVV10", "program": "dft", "known_error": "In our tests its exfoliation energies lay within the wide scatter of measurements for three crystals and 35% under the one measurement for a fourth, and of gapless layers only graphene has been compared, whose work function it put 0.3 eV too low."}, "notes": ["The layer's values leave out spin–orbit coupling.", "The shortest contact between the crystal's layers is Se–Se.", "The layer was relaxed with about 14 Å of vacuum between its images, keeping its symmetry, and wasn't tested for distortions or unstable vibrations. Its cell is converged to about 0.3% by its stress, with any steps made between relaxations in fixed cells.", "The space group and the ground state are the bulk crystal's, as are the sizes of the errors in the later notes, though their warnings about the method hold for the layer too."], "values": {"exfoliation_energy_meV_per_Å2": 31.1, "exfoliation_energy_meV_per_atom": 91, "layer_band_gap_eV": 0.0, "layer_states_at_fermi_level_per_eV_per_atom": 0.7, "layer_work_function_eV": 4.9, "layer_magnetic_order": "none", "layer_thickness_between_outermost_nuclei_Å": 3.23, "layer_strain_when_freed_percent": 0.2, "layer_spacing_in_the_crystal_Å": 6.07, "shortest_contact_between_layers_Å": 3.54}, "structure": {"free_layer": {"layer_group_in_its_standard_setting": "p-3m1", "cell": {"a": 3.678, "b": 3.678, "gamma": 120.0}, "columns": ["element", "x", "y", "height_Å"], "atoms": [["Ni", 0.6667, 0.3333, -0.722], ["Ni", 0.3333, 0.6667, 0.722], ["Se", 0.3333, 0.6667, -1.614], ["Se", 0.6667, 0.3333, 1.614]], "relaxed_in": "r²SCAN+rVV10"}, "bulk_crystal": {"cell": {"a": 3.672, "c": 18.203}, "sites": [["Ni", "6c", 0, 0, 0.1269], ["Se", "6c", 0, 0, 0.2555]], "relaxed_in": "r²SCAN+rVV10", "starting_structure": "a calculated one from the Alexandria database"}}, "ground_state": {"method": "r²SCAN+rVV10", "program": "dft", "energy_above_hull_meV_per_atom": 65, "magnetic_order": "none"}, "notes_on_the_results": {"notes": ["The remaining notes are on the crystal's structure and ground state.", "The crystal lies 65 meV per atom above another structure of this formula, a measured one (COD 1538817) in space group P6_3/mmc."]}, "run_times": {"this_property": ["r²SCAN+rVV10 single point, 9 runs (4 atoms): from 11 s (225 k-points, cell with vacuum) to 60 s (2,475 k-points) on 4 vCPUs, summing to 3.2 min.", "r²SCAN+rVV10 single point (4 atoms, 2,475 k-points): 17 s on 16 vCPUs (AMD EPYC).", "r²SCAN+rVV10 relaxation in a fixed cell, 3 runs (4 atoms, 225 k-points, cell with vacuum): from 12 s to 22 s (both of those: 4 steps) on 4 vCPUs (Intel Xeon), summing to 50 s.", "r²SCAN+rVV10 single point with band energies (4 atoms, 225 k-points, bands at 115 k-points, cell with vacuum): 12 s on 4 vCPUs (AMD EPYC).", "Together these used 21 vCPU-minutes."]}}